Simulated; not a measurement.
{"film": "amorphous In–Ga–Zn oxide (In:Ga:Zn = 1:1:4)", "defect": "two H in an oxygen vacancy", "method": "Plane-wave PAW DFT in VASP 6.6.1, with the potentials In_d, Ga_d_GW, Zn, O and H, at 450 eV, in a periodic amorphous cell of about 72 metal atoms, made self-consistent at the one k-point (¼, ¼, ¼). Each run begins with a rough one in PBEsol, which in a charged cell gives a BRMIX warning, as it starts from neutral atoms. Every run is a single point at a structure that r²SCAN relaxed in our DFT code, in a cell that a learned potential had quenched. A defect's structure is a minimum from a search about one site. It needn't be the lowest there, nor its charge the stable one. The cell has one defect for about 100 O, and a uniform background cancels any charge. Its O are matched to the perfect film's by the least movement, which also names any vacant site, and a distance from the defect is from the nearest of that site and its H. r²SCAN and LAK are meta-GGAs, and HSE06 is a screened hybrid. A shift is a core electron's binding energy, as XPS sees it, less its element's mean in the perfect cell. An initial-state shift has no hole, and is that of the depth of r²SCAN's 1s level, for the metals too. A shift with the hole comes from the cost in total energy of taking an electron from one atom's O 1s, In 3d, Ga 2p or Zn 2p shell and out of the cell, while the valence electrons relax, without spin, and the atoms and the other core electrons are held. That cost less the 1s level's depth is set against its mean over eight O, or two atoms of that metal, drawn at random from the perfect cell, and the difference is added to the initial-state shift. A defect's cell is aligned with the perfect one on the levels of the half of the atoms that lie furthest from the defect. The atoms described are any hydroxyl's O, the nearest metal to any H on metal and, where electrons are trapped, the nearby metal or pair of metals whose spheres gain most s electrons in r²SCAN. Beside an H, those must also match the metals that hold the electrons in our DFT code. If that leaves no O or no metal, the most changed one is added, which is that within 4 Å whose 1s level the defect moves most, up or down. In, Ga and Zn count as bonded to O within 2.65, 2.35 and 2.5 Å, and to H within 2.45, 2.2 and 2.25, and H to O within 1.3.", "film's_making": "The film is modelled by 6 cubic, periodic and stoichiometric cells of 156 atoms, with no surface and no hydrogen of their own. A learned potential cooled each from a melt, at 10 K/ps from 1,900 to 700 K, at no pressure. 2 more of this film's cells were dropped for beginning to crystallise. r²SCAN relaxed the cells to zero pressure, though a cube keeps a shear stress of about 1 GPa, and aged them: it put a vacancy (neutral, and +2) or a proton at each O, or a hydride beside each metal atom, relaxed, undid that and relaxed again, and kept any form that was over 0.04 eV lower with no O–O or metal–metal bond. A wider search can still find lower ones. A sputtered or ALD film isn't made so, and its structure may differ.", "known_errors": "An initial-state shift can have the wrong sign beside a defect: in our first 450 or so defects, r²SCAN's hole added 0.4 to 1.0 eV at a hydroxyl, and took 0.3 to 1.0 eV from a metal with trapped electrons, 0.2 ± 0.1 from a hydride's metal and 0.1 ± 0.2 from an O beside a vacancy. Beside a charged defect that was alone, with no free carriers, the shifts would be roughly 0.2 eV higher for each positive charge and lower for each negative one, which can be 100% of them, and that isn't added. The few drawn atoms leave the zero of the shifts with a hole unsure by about 0.04 eV, or 8% of a shift of 0.5 eV. In five defects' cells, a cutoff of 600 eV or four k-points moved r²SCAN's shifts by at most 0.01 eV, or 2% of their mean size. Between gases, such shifts were within about 5% of those of PySCF with all electrons, though each metal had only two or three gases. No larger cell was tried, and no second code has repeated a film.", "lab_check": "Against hydroxyls' measured O 1s shifts in eight crystalline hydroxides and oxyhydroxides, r²SCAN's were 14% (0.16 eV) off on average, mostly too small, which passes our bar of 25%. LAK's and HSE06's were 12% off. In amorphous InGaZnO₄, ZnGa₂O₄ and ZnAl₂O₄, seven separations of O 1s from a metal's line, less the same in that metal's own oxide, were 92% (0.23 eV) off in r²SCAN, which misses that bar, though the sources themselves scatter by 0.1 to 0.3 eV. The shifts of metal–metal bonds in GaSe and InSe had the right sign and were 33% too small, but are too few for a test. No shift at a vacancy or a hydride was checked.", "series": "XPS shifts: pairs of H in oxygen vacancies in amorphous In–Ga–Zn oxide (In:Ga:Zn = 1:1:4)", "cell": {"name": "cell 6, site 118", "atoms_with_no_defect": "In12 Ga12 Zn48 O84", "side_Å": 12.51, "film's_density_g/cm³": 5.7}, "charge": "+2", "hydrogen_is": "one H on metal and a hydroxyl", "metals_about_the_vacant_site_in_the_perfect_film": "In2Zn2", "atoms_within_4_Å_of_the_defect_or_described_below,_by_their_numbers_in_this_cell,_xyz_in_Å": "the vacant site: 0.44 -0.47 0.01; H 155: 0.00 0.00 0.00; H 156: 1.83 -1.67 -2.14; O 143: 2.24 -1.24 -1.35; O 153: 1.24 -2.38 -3.59; Zn 53: -1.66 -0.44 -0.48; In 10: 1.32 0.80 -1.14; Zn 46: -0.04 -0.11 2.00; O 144: -1.13 -1.70 1.46; Zn 55: 1.61 -0.60 -4.38; Zn 58: 2.44 -3.87 -3.37; O 81: -1.10 1.50 1.90; O 84: 0.54 -3.48 -0.64; In 2: 2.54 -2.94 0.13; Ga 18: -0.51 -2.65 -3.26; Zn 51: 4.15 -0.48 -1.10; O 86: 1.00 0.80 -3.20; O 107: 0.16 2.64 -1.04; O 110: 2.98 0.95 0.15; O 128: -1.42 -1.50 -2.12; O 138: -2.14 1.04 -1.80; O 104: 2.98 -4.41 -1.45; Zn 34: -0.96 2.87 0.52; Ga 14: -0.27 -3.29 1.00; Zn 62: 3.15 -0.14 1.77; O 89: 1.57 0.30 3.03; O 115: 1.33 -3.03 1.92; O 88: 4.06 -1.57 0.58; O 126: 3.43 -0.44 -5.06; O 148: 4.34 -3.64 -3.92; O 116: 4.48 0.84 -2.40; Zn 36: 1.15 -5.18 -1.32; O 99: -3.61 -1.09 -0.35", "atoms": [{"line": "O 1s of atom 143", "is": "a hydroxyl's O", "neighbours_(and_how_many_O_each_metal_has)": "Zn at 2.07 Å (5 O), In at 2.25 Å (4 O), In at 2.27 Å (6 O); H at 0.984 Å", "from_the_defect_Å": 0.98, "in_the_perfect_film": "Zn at 1.97 Å (4 O), Zn at 1.98 Å (5 O), In at 2.10 Å (6 O), In at 2.27 Å (5 O)", "moved_from_there_Å": 0.65, "initial-state_shift_in_r²SCAN_eV": 0.38, "of_which_the_change_from_the_perfect_film_eV": 1.03, "shift_with_the_hole_eV": {"r²SCAN": 0.86, "LAK": 1.0, "HSE06": 0.86}}, {"line": "Zn 2p of atom 53", "is": "the nearest metal to an H on metal", "neighbours": "O at 1.97, 2.04, 2.06 and 2.37 Å; H at 1.78 Å; nearest metal Zn at 2.98 Å", "from_the_defect_Å": 1.78, "in_the_perfect_film": "O at 1.97, 1.98, 2.07, 2.15 and 2.48 Å; nearest metal Zn at 2.89 Å", "moved_from_there_Å": 0.24, "initial-state_shift_in_r²SCAN_eV": 0.77, "of_which_the_change_from_the_perfect_film_eV": 0.6, "shift_with_the_hole_eV": {"r²SCAN": 0.55, "LAK": 0.59, "HSE06": 0.58}}], "other_atoms_within_4_Å": {"columns": "the atom (and its neighbours), its distance from the defect in Å, its initial-state shift in r²SCAN, and the change in that from the perfect film, in eV", "rows": ["O 153 (GaZn2) 1.71 0.57 0.46", "In 10 (4 O and 1 H, was 5 O) 1.92 0.30 0.61", "Zn 46 (3 O and 1 H, was 4 O) 2.00 0.88 0.91", "O 144 (GaZn3) 2.47 0.58 0.65", "Zn 55 (4 O) 2.49 0.39 0.52", "Zn 58 (5 O) 2.59 0.31 0.20", "O 81 (GaZn2) 2.66 -0.10 0.13", "O 84 (InGaZn) 2.69 -0.25 -0.12", "In 2 (6 O) 2.70 0.15 0.34", "Ga 18 (4 O) 2.78 0.31 0.14", "Zn 51 (5 O) 2.80 -0.09 0.48", "O 86 (InZn2, was In2Zn2) 2.81 -0.01 0.17", "O 107 (In2Zn2) 2.84 0.09 0.10", "O 110 (In2Zn2) 2.91 0.04 0.26", "O 128 (In2GaZn) 2.96 0.11 0.10", "O 138 (In2Zn2) 2.98 -0.34 0.00", "O 104 (InGaZn2) 3.05 0.65 0.22", "Zn 34 (4 O) 3.07 -0.06 0.00", "Ga 14 (4 O) 3.07 0.11 0.16", "Zn 62 (4 O) 3.24 0.59 0.26", "O 89 (In2Zn2) 3.31 0.41 0.29", "O 115 (InGaZn) 3.31 -0.08 0.28", "O 88 (InZn3) 3.52 -0.03 0.29", "O 126 (InGaZn2) 3.54 0.19 -0.12", "O 148 (InGaZn2) 3.65 -0.09 -0.01", "O 116 (GaZn2) 3.65 -0.51 0.16", "Zn 36 (4 O) 3.68 0.05 0.00", "O 99 (InGaZn2) 3.79 0.23 0.14"]}, "initial-state_shifts_in_r²SCAN_of_the_cell's_82_O_other_than_a_hydroxyl's": {"mean_change_from_the_perfect_film_of_the_17_within_4_Å_eV": 0.18, "greatest_eV": {"here": 1.0, "at_the_same_sites_in_the_perfect_film": 0.64}, "number_over_+0.8_eV": {"here": 1, "at_the_same_sites_in_the_perfect_film": 0}}, "rough_addition_to_the_shifts_beside_the_defect_if_it_were_alone,_with_no_background_or_free_carriers,_as_a_point_charge_in_the_film's_calculated_static_permittivity_eV": 0.44, "mean_seconds_for_one_hole_on_16_vCPUs,_with_the_last_two_starting_from_r²SCAN's_orbitals": {"the start in PBEsol": 272, "r²SCAN": 388, "LAK": 554, "HSE06": 2920}, "run_times": ["r²SCAN ground state, with core levels and field gradients, in VASP, 2 runs (156 to 157 atoms): 488 to 728 s each on 16 vCPUs (Intel Xeon).", "single points with a core hole in r²SCAN, then LAK, then HSE06, in VASP, 2 runs (157 atoms): 4,026 to 4,247 s each on 16 vCPUs (AMD EPYC).", "LAK ground state, with core levels and field gradients, in VASP (157 atoms): 452 s on 16 vCPUs (AMD EPYC).", "HSE06 ground state, with core levels and field gradients, in VASP (157 atoms): 2,776 s on 16 vCPUs (Intel Xeon)."]}